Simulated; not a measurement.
{"formula": "Sr3SbBO3", "space_group": "P6_3/mmc", "property": "Seebeck coefficient against doping and temperature", "of": {"carriers": "electrons"}, "method": {"name": "Boltzmann equation at a constant relaxation time, on HSE06's bands with spin–orbit coupling", "program": "The DFT code and BoltzTraP2 26.3.1", "known_error": "In our only tests with gaps over 1 eV in r²SCAN, on three oxides and TiCoSb, whose gaps reach 2.2 eV, it fell short of all 14 measured coefficients, typically by a third. Our tests had bands that were fitted to HSE06's levels at fewer k-points. Our checks add no k-points between the lines that a note describes, so a value can occasionally be off by several times what they show, above all where many bands cross near an edge, as in a supercell."}, "notes": ["Each mass is that of one parabolic band with as many electrons and the same conductivity or Seebeck coefficient.", "The values without an axis are for grains of all orientations side by side.", "While one sign of carrier conducts, the coefficient depends on how the relaxation time changes with energy, and not on its length. The second set of values has scattering in proportion to the density of states, which in doped crystals missed measurements by more, nearly always falling short, and sometimes had the wrong sign.", "The highest power factor is sought among the dopings of 10¹⁷ to 10²¹ per cm³ that give the coefficient the carriers' own sign, and leave the Fermi level within 0.5 eV of the gap.", "Doping only moves the Fermi level in the static crystal's bands, which is crude at 10²¹ per cm³. Phonon drag and polarons are left out, and whether the crystal can be so doped or so heated isn't calculated.", "The remaining notes are on the crystal's structure and ground state.", "The gap in r²SCAN is typically 20 to 30% too narrow, by our tests.", "With spin–orbit coupling a gap in r²SCAN is usually too narrow, so it needn't be nearer the real one than the gap without."], "values": {"net_doping_per_cm3": [1e+18, 1e+19, 1e+20, 1e+21], "seebeck_coefficient_microvolt_per_K": {"300 K": [-573, -376, -190, -62], "600 K": [-672, -474, -280, -115], "900 K": [-728, -529, -333, -152]}, "seebeck_coefficient_with_scattering_by_density_of_states_microvolt_per_K": {"300 K": [-519, -322, -141, -15], "600 K": [-607, -409, -215, -51], "900 K": [-661, -462, -267, -91]}, "seebeck_coefficient_by_axis_microvolt_per_K": {"a": {"300 K": [-575, -378, -192, -66], "600 K": [-676, -478, -284, -119], "900 K": [-731, -533, -336, -153]}, "c": {"300 K": [-562, -365, null, null], "600 K": [null, null, null, null], "900 K": [null, null, null, null]}}, "conductivity_over_relaxation_time_1e18_per_ohm_m_s": {"300 K": [0.035, 0.35, 3.5, 30], "600 K": [0.032, 0.32, 3.1, 27], "900 K": [0.027, 0.27, 2.7, 23]}, "conductivity_over_relaxation_time_by_axis_1e18_per_ohm_m_s": {"a": {"300 K": [0.044, 0.44, 4.4, 39], "600 K": [0.041, 0.41, 4.0, 36], "900 K": [0.036, 0.36, 3.5, 31]}, "c": {"300 K": [0.017, 0.17, null, null], "600 K": [null, null, null, null], "900 K": [null, null, null, null]}}, "fermi_level_above_the_conduction_band_bottom_eV": {"300 K": [-0.11, -0.05, 0.03, 0.17], "600 K": [-0.27, -0.15, -0.03, 0.15], "900 K": [-0.47, -0.29, -0.11, 0.11]}, "conductivity_mass_in_electron_masses": {"300 K": [0.8, 0.8, 0.81, 0.95], "600 K": [0.89, 0.89, 0.91, 1.1], "900 K": [1.0, 1.0, 1.1, 1.2]}, "seebeck_mass_in_electron_masses": {"300 K": [1.9, 1.9, 1.9, 2.1], "600 K": [2.0, 2.0, 2.0, 2.1], "900 K": [2.0, 2.0, 2.0, 2.1]}, "highest_power_factor_over_relaxation_time_1e10_W_per_m_K2_s": {"300 K": 14, "600 K": 37, "900 K": 54}, "doping_at_that_power_factor_per_cm3": {"300 K": 2e+20, "600 K": 6e+20, "900 K": 8e+20}, "seebeck_coefficient_at_that_power_factor_microvolt_per_K": {"300 K": -130, "600 K": -143, "900 K": -166}, "gap_of_these_bands_eV": 2.76}, "structure": {"cell": {"a": 5.344, "c": 13.673}, "sites": [["Sr", "2b", 0, 0, 0.25], ["Sr", "4f", "1/3", "2/3", 0.6112], ["Sb", "2a", 0, 0, 0], ["B", "2c", "1/3", "2/3", 0.25], ["O", "6h", 0.4829, 0.9658, 0.25]], "relaxed_in": "r²SCAN", "starting_structure": "a calculated one, made by putting other elements into a structure from the Materials Project or the Crystallography Open Database and relaxing it with the learned potential PET-OMat"}, "ground_state": {"method": "r²SCAN", "program": "dft", "energy_above_hull_meV_per_atom": 0, "magnetic_order": "none"}, "notes_on_the_results": {"notes": ["HSE06's levels were calculated at every k-point. A rough fit to them, from r²SCAN's bands, served only to choose the first of those k-points.", "The bands have a gap of 2.76 eV, against a gap of 2.44 eV in r²SCAN with spin–orbit coupling.", "The sums count the calculated bands' states within 1.2 eV of the band edges, with BoltzTraP2's limit on the Fermi function's argument (fd._FD_XMAX) set to 60. For the second set, our script finds the mean squared velocity at each energy in bins of 0.005 meV, on up to eight randomly shifted k-meshes.", "BoltzTraP2 interpolated the bands from 119 k-points that symmetry leaves distinct, and misses further points near the edges by about 2 meV. The crystal's lattice planes lie up to 13.7 Å apart, so each k-point near a band edge was put on a line of 12 across the zone, at right angles to those planes. As a check, the sums were repeated with lines of half as many, and with a Fourier series that is smoother from one line to the next, each time with other random shifts. That changes the given tables of Seebeck coefficients and conductivities by 3% or less, with a coefficient's size taken as at least 86 μV/K and at most 500. Any that it changes by over 5%, or doesn't give, is null, as is an axis's coefficient wherever its conductivity is. So is any mass or power factor that rests on one, or itself changes by over 10%, or whose best doping isn't settled."]}, "run_times": {"this_property": ["r²SCAN+SOC single point with band energies, 4 runs (16 atoms, 50 k-points): from 13 s (bands at 6 k-points) to 41 s (bands at 73 k-points) on 16 vCPUs (AMD EPYC), summing to 86 s.", "Gaussian-process model of a hybrid's correction to the bands, 5 runs: 1 s each on 4 vCPUs (Intel Xeon), summing to 5 s.", "HSE06+SOC single point with band energies, 5 runs (16 atoms, 18 k-points, light settings): from 83 s (bands at 9 k-points) to 2.0 min (bands at 12 k-points) on 32 vCPUs (AMD EPYC), summing to 8.4 min.", "HSE06+SOC single point with band energies, 3 runs (16 atoms, 18 k-points, light settings): from 3.8 min (bands at 43 k-points) to 13 min (bands at 69 k-points) on 32 vCPUs (Intel Xeon), summing to 26 min.", "BoltzTraP2, band interpolation and Boltzmann transport, 3 runs (16 atoms, 12 bands): from 20 s to 22 s (both of those: 119 irreducible k-points) on 4 vCPUs (AMD EPYC), summing to 62 s.", "Together these used 19 vCPU-hours."]}}